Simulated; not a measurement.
{"formula": "AlN", "crystal": "AlN", "space_group": "P6_3mc", "property": "how much a point defect lowers the lattice thermal conductivity", "of": {"defect": "Ru between the atoms", "charge": 2, "unpaired_electrons": 0, "masses_amu": {"Ru": 101.1}, "1e20_per_cm3_as_percent_of_the_atoms": 0.1}, "series": ["Defects between the atoms in AlN, at a charge of +2, as scatterers of heat", "Ru between the atoms in AlN, at each charge, as a scatterer of heat", "Ru between the atoms in different crystals, at a charge of +2, as a scatterer of heat"], "method": {"programs": "VASP 6.6.1 for the forces, phono3py 4.13 for three-phonon scattering and the Boltzmann equation, FourPhonon 1.3 for four-phonon scattering, and our own scripts for the sum over the three lowest branches, isotope scattering (by Tamura's formula), relaxations, force constants and T-matrix", "steps": ["The defect's spin and starting structure were taken from a separate search of ours in VASP, among several structures. By that search's energies in r²SCAN, set against HSE06's band edges, this is its stable charge for Fermi levels from 0.71 to 3.49 eV above the valence-band top, in a gap of 5.6 eV.", "It was relaxed in r²SCAN in supercells of 72 and 192 sites, and from r²SCAN's structure in HSE06 and in PBEsol in 72, each at that method's own lattice constants, in a uniform background charge. Since one k-point can distort a defect in the small supercell, r²SCAN relaxed it there with 3 symmetric ones, and the force that one alone then leaves was taken out of the other two methods' relaxations. Its distances and stretching constants are given for the large supercell in r²SCAN, and for the small one in the other two.", "In each of those, force constants were calculated for the guest and its first neighbours, and for any far-moved or spin-bearing atoms and their neighbours, by moves of ±0.02 Å, with symmetry used for equivalent atoms. HSE06 and PBEsol take the change from the small supercell to the large one from r²SCAN. Further out, to about 9 Å, the change in the force constants comes from the defect's strain and the pure crystal's third-order constants.", "Each phonon's rate of scattering is the T-matrix's, which holds to all orders for one defect in an endless crystal (after Mingo and others, 2010). It's averaged over the defect's orientations, multiplied by the concentration, and added to the phonon's other rates. A rate that is given for a frequency is a weighted mean over the phonons within about 12% of it, each scaled to it as the fourth power (or within about 20% and as the square, for the pure crystal's). So near a sharp resonance it can be far from the rate at that very frequency. Mass and bonds interfere, so their separate parts don't add up to the whole. A resonance here is a frequency at which one scattering channel's phase shift rises through an odd multiple of π/2, where that channel scatters as strongly as it can. It may be sharp or very broad, and is counted only if the shift goes on by at least 0.1π before it falls back. The shifts are found with the crystal's spectrum smoothed over about 0.2% of its highest frequency, so a resonance that needs a sharper feature of that spectrum, such as a flat band's edge, isn't counted. In 200 tests on coarser grids of frequencies and wavevectors, 96% gave the same result within 3%. In the others the lowest resonance moved by up to 60%, or was found on only one grid.", "The pure crystal was relaxed in each method, at 0 K and with no thermal expansion. HSE06's was relaxed in r²SCAN with the hybrid's change in the forces and stress added, as found in a supercell of 72 atoms.", "Its harmonic force constants come from moving each atom by ±0.02 Å, in r²SCAN in a supercell of 192 atoms. HSE06's and PBEsol's are those, plus the method's own difference from r²SCAN in 72 atoms. Each supercell has one k-point, away from Γ, and a cutoff of 420 eV. The dipoles' long-range part has VASP's Born charges in PBEsol, and the electronic permittivity in r²SCAN from our DFT code. It's multiplied by 1.01 in HSE06 and 0.92 in PBEsol, as fitted to their distant force constants.", "Its third- and fourth-order constants were fitted to the forces in small, randomly shaken supercells, in r²SCAN and in PBEsol. HSE06 has no fit of its own. It takes r²SCAN's, with the third order multiplied by 0.99, the ratio of the two methods' cubic forces in one shaken supercell.", "The conductivity is the lattice's alone, with three-phonon, four-phonon and natural isotope scattering, and is a mean over directions unless one is named. Relaxation times were summed over a mesh of 10,625 wavevectors, except in the three lowest branches, which our own script summed over 6,000 distinct ones that crowd towards Γ. There the three- and four-phonon rates are interpolated, with the three-phonon ones near Γ calculated on meshes two and four times as fine. For longer waves than were calculated, both are taken to fall as the square of the frequency. What the full solution of the Boltzmann equation adds to the relaxation times' result was taken from a mesh of 2,025 wavevectors, and the tunnelling between branches was added."], "known_error": "This method missed our pass mark against measurements at 300 K. For 11 impurities that give few free carriers, r²SCAN's added thermal resistivity is typically off by a factor of 1.6, either way, where the mark was 1.5. The worst three are off by 2.5 to 3, and the conductivity itself typically by 22%. Of 21 pairs of their samples that differ clearly, 15 are in the right order. A twelfth impurity gave no result. No interstitial is in that check. It's much worse for dopants that give free carriers. For five in Si, 3C-SiC and GaN, the measured added resistivity is typically four times r²SCAN's, and can be far more, probably because the carriers' own scattering is left out. So these values aren't those of a crystal with that many free carriers. The change in the force constants is cut off beyond the nearest atoms, in every method alike. Against r²SCAN's own forces for a frozen sound wave, on ten dopants, that put the bonds' part of the scattering off by about 10% in the middle of the acoustic band, and by a typical factor of 1.5 (2.7 at worst) at the lowest frequencies tested, either way. Against published calculations of 12 defects, r²SCAN's added resistivity is within 40% for nine. For three shallow dopants it's about two to four times smaller than theirs, which we haven't explained."}, "results": {"r²SCAN": {"mean_conductivity_at_300_K_without_free_carriers_W_per_m_K": {"pure": 339, "1e17 per cm³": 338, "1e18 per cm³": 328, "1e19 per cm³": 260, "1e20 per cm³": 112, "1e21 per cm³": 30.8}, "defects_per_cm3_that_lower_it_by": {"a tenth": 3.4e+18, "half": 4.1e+19}, "with_1e20_defects_per_cm3": {"fall_at_300_K_percent": 67, "added_thermal_resistivity_at_300_K_m_K_per_kW": 6.0, "conductivity_at_300_K_with_part_of_the_scattering_W_per_m_K": {"the change of the bonds alone, as if the guest had no mass": 184}, "other_conductivities_W_per_m_K": {"across c, at 300 K": {"pure": 347, "with_defects": 113}, "along c, at 300 K": {"pure": 324, "with_defects": 109}, "at 200 K": {"pure": 724, "with_defects": 147}, "at 400 K": {"pure": 219, "with_defects": 92.4}, "at 600 K": {"pure": 129, "with_defects": 69.7}, "with boundaries that limit free paths to 20 nm, at 300 K": {"pure": 36.8, "with_defects": 24.6}, "with boundaries that limit free paths to 100 nm, at 300 K": {"pure": 103, "with_defects": 45.6}, "with boundaries that limit free paths to 1000 nm, at 300 K": {"pure": 227, "with_defects": 71.4}}, "below_which_half_of_the_heat_is_carried_by_relaxation_times_at_300_K": {"frequency_THz": {"pure": 5.4}, "free_path_nm": {"pure": 280}}, "mean_scattering_rates_of_phonons_at_300_K_per_ns": {"2 THz": {"by_the_defects": 2.2, "by_their_bonds_alone": 0.32, "in_the_pure_crystal": 3.2}, "3 THz": {"by_the_defects": 14, "by_their_bonds_alone": 1.6, "in_the_pure_crystal": 7.0}, "4 THz": {"by_the_defects": 56, "by_their_bonds_alone": 5.5, "in_the_pure_crystal": 13}, "6 THz": {"by_the_defects": 240, "by_their_bonds_alone": 140, "in_the_pure_crystal": 32}, "8 THz": {"by_the_defects": 150, "by_their_bonds_alone": 130, "in_the_pure_crystal": 63}, "12 THz": {"by_the_defects": 200, "by_their_bonds_alone": 190, "in_the_pure_crystal": 150}}}, "lowest_resonance": {"frequency_THz": 6.1}, "the_guest's_neighbours": [{"to": "3 N", "distance_Å": 2.15, "stretching_constant_eV_per_Å2": 10.9}, {"to": "3 N", "distance_Å": 2.2, "stretching_constant_eV_per_Å2": 7.3}, {"to": "3 Al", "distance_Å": 2.23, "stretching_constant_eV_per_Å2": 14.5}], "principal_stiffnesses_against_moving_that_atom_alone_eV_per_Å2": {"Ru": [30.1, 42.9, 42.9]}}, "HSE06": {"mean_conductivity_at_300_K_without_free_carriers_W_per_m_K": {"pure": 334, "1e17 per cm³": 333, "1e18 per cm³": 324, "1e19 per cm³": 258, "1e20 per cm³": 112, "1e21 per cm³": 30.8}, "defects_per_cm3_that_lower_it_by": {"a tenth": 3.5e+18, "half": 4.2e+19}, "with_1e20_defects_per_cm3": {"fall_at_300_K_percent": 66, "added_thermal_resistivity_at_300_K_m_K_per_kW": 5.9, "conductivity_at_300_K_with_part_of_the_scattering_W_per_m_K": {"the change of the bonds alone, as if the guest had no mass": 183}, "other_conductivities_W_per_m_K": {"across c, at 300 K": {"pure": 342, "with_defects": 113}, "along c, at 300 K": {"pure": 320, "with_defects": 110}, "at 200 K": {"pure": 712, "with_defects": 147}, "at 400 K": {"pure": 216, "with_defects": 92.6}, "at 600 K": {"pure": 127, "with_defects": 69.7}, "with boundaries that limit free paths to 20 nm, at 300 K": {"pure": 36.8, "with_defects": 24.7}, "with boundaries that limit free paths to 100 nm, at 300 K": {"pure": 102, "with_defects": 45.9}, "with boundaries that limit free paths to 1000 nm, at 300 K": {"pure": 224, "with_defects": 71.8}}, "below_which_half_of_the_heat_is_carried_by_relaxation_times_at_300_K": {"frequency_THz": {"pure": 5.3}, "free_path_nm": {"pure": 280}}, "mean_scattering_rates_of_phonons_at_300_K_per_ns": {"2 THz": {"by_the_defects": 2.3, "by_their_bonds_alone": 0.34, "in_the_pure_crystal": 3.3}, "3 THz": {"by_the_defects": 14, "by_their_bonds_alone": 1.7, "in_the_pure_crystal": 7.1}, "4 THz": {"by_the_defects": 54, "by_their_bonds_alone": 5.6, "in_the_pure_crystal": 14}, "6 THz": {"by_the_defects": 230, "by_their_bonds_alone": 140, "in_the_pure_crystal": 32}, "8 THz": {"by_the_defects": 160, "by_their_bonds_alone": 140, "in_the_pure_crystal": 65}, "12 THz": {"by_the_defects": 190, "by_their_bonds_alone": 180, "in_the_pure_crystal": 150}}}, "lowest_resonance": {"frequency_THz": 6.1}, "the_guest's_neighbours": [{"to": "3 N", "distance_Å": 2.13, "stretching_constant_eV_per_Å2": 11.3}, {"to": "3 N", "distance_Å": 2.2, "stretching_constant_eV_per_Å2": 7.3}, {"to": "3 Al", "distance_Å": 2.22, "stretching_constant_eV_per_Å2": 15.0}], "principal_stiffnesses_against_moving_that_atom_alone_eV_per_Å2": {"Ru": [31.7, 43.3, 43.3]}}, "PBEsol": {"mean_conductivity_at_300_K_without_free_carriers_W_per_m_K": {"pure": 308, "1e17 per cm³": 307, "1e18 per cm³": 298, "1e19 per cm³": 238, "1e20 per cm³": 102, "1e21 per cm³": 28.0}, "defects_per_cm3_that_lower_it_by": {"a tenth": 3.5e+18, "half": 4.1e+19}, "with_1e20_defects_per_cm3": {"fall_at_300_K_percent": 67, "added_thermal_resistivity_at_300_K_m_K_per_kW": 6.5, "conductivity_at_300_K_with_part_of_the_scattering_W_per_m_K": {"the change of the bonds alone, as if the guest had no mass": 165}, "other_conductivities_W_per_m_K": {"across c, at 300 K": {"pure": 314, "with_defects": 103}, "along c, at 300 K": {"pure": 297, "with_defects": 101}, "at 200 K": {"pure": 644, "with_defects": 132}, "at 400 K": {"pure": 201, "with_defects": 85.1}, "at 600 K": {"pure": 118, "with_defects": 64.4}, "with boundaries that limit free paths to 20 nm, at 300 K": {"pure": 35.5, "with_defects": 23.9}, "with boundaries that limit free paths to 100 nm, at 300 K": {"pure": 97.6, "with_defects": 43.9}, "with boundaries that limit free paths to 1000 nm, at 300 K": {"pure": 211, "with_defects": 67.8}}, "below_which_half_of_the_heat_is_carried_by_relaxation_times_at_300_K": {"frequency_THz": {"pure": 5.2}, "free_path_nm": {"pure": 260}}, "mean_scattering_rates_of_phonons_at_300_K_per_ns": {"2 THz": {"by_the_defects": 2.7, "by_their_bonds_alone": 0.42, "in_the_pure_crystal": 3.7}, "3 THz": {"by_the_defects": 17, "by_their_bonds_alone": 2.1, "in_the_pure_crystal": 7.8}, "4 THz": {"by_the_defects": 66, "by_their_bonds_alone": 7.1, "in_the_pure_crystal": 15}, "6 THz": {"by_the_defects": 230, "by_their_bonds_alone": 160, "in_the_pure_crystal": 36}, "8 THz": {"by_the_defects": 170, "by_their_bonds_alone": 150, "in_the_pure_crystal": 70}, "12 THz": {"by_the_defects": 190, "by_their_bonds_alone": 180, "in_the_pure_crystal": 180}}}, "lowest_resonance": {"frequency_THz": 5.9}, "the_guest's_neighbours": [{"to": "3 N", "distance_Å": 2.13, "stretching_constant_eV_per_Å2": 10.8}, {"to": "3 N", "distance_Å": 2.2, "stretching_constant_eV_per_Å2": 6.6}, {"to": "3 Al", "distance_Å": 2.23, "stretching_constant_eV_per_Å2": 14.4}], "principal_stiffnesses_against_moving_that_atom_alone_eV_per_Å2": {"Ru": [29.0, 41.4, 41.4]}}}, "agreement": "At 300 K, 1e20 of these defects per cm³ lower the mean conductivity by 67% in r²SCAN, 66% in HSE06 and 67% in PBEsol. So the methods agree closely on the added resistivity, whose largest value is 1.10 times the smallest. The lowest resonance is at 6.1 THz in r²SCAN, 6.1 THz in HSE06 and 5.9 THz in PBEsol.", "structure": {"host": {"cell_in_Å": {"r²SCAN": {"a": 3.105, "c": 4.976}, "HSE06": {"a": 3.104, "c": 4.975}, "PBEsol": {"a": 3.113, "c": 4.982}}, "sites_in_r²SCAN": [["Al", "2b", 0.3333, 0.6667, 0.0017], ["N", "2b", 0.3333, 0.6667, 0.3833]], "starting_structure": "a measured one from the Crystallography Open Database"}, "the_guest's_place_in_r²SCAN_as_fractions_of_the_cell": [0.0, 0.0, 0.651], "nearby_atoms_in_r²SCAN_in_Å_from_the_guest_with_x_along_a_and_y_in_the_plane_of_a_and_b": [["Ru", 0.0, 0.0, 0.0], ["N", -1.57, 0.91, 1.14], ["N", 0.0, -1.82, 1.14], ["N", 1.57, 0.91, 1.14], ["N", -1.54, -0.89, -1.3], ["N", 0.0, 1.78, -1.3], ["N", 1.54, -0.89, -1.3], ["Al", -1.78, 1.03, -0.88], ["Al", 0.0, -2.05, -0.88], ["Al", 1.78, 1.03, -0.88], ["Al", -1.61, -0.93, 1.82], ["Al", 0.0, 1.86, 1.82], ["Al", 1.61, -0.93, 1.82]]}, "notes": {"on all the methods": ["These values are for this defect alone, spread at random, with no clusters or precipitates. The higher concentrations may be far more than the crystal can dissolve.", "A charged defect comes with free carriers or with other defects that balance its charge, and their own scattering is left out, as is any heat that carriers conduct. For a shallow dopant, the free carriers can scatter more than the dopant does.", "The charge's pull on the ions is included only within the supercell. In 16 tests in r²SCAN, carrying it on to 11 Å by Coulomb's law typically raised the added resistivity by about 10% (from −4 to +21%), so it's probably a little low here, unless other charges screen that pull. The rates at the lowest frequencies typically rose by half, and at most nearly threefold, while some others fell. In 56 more tests it moved the lowest resonance by over 10% in about a tenth, and at most by a factor of two.", "Spin–orbit coupling is left out.", "In r²SCAN, the added resistivity at 1e20 per cm³ changes by 2% without the finest mesh of wavevectors, by relaxation times.", "The pure crystal's own force constants and scattering rates were calculated once beforehand, in 203 core-hours, which the runs below leave out.", "VASP prints its BRMIX warning once in a charged cell's first, rough run, since that starts from neutral atoms' density. That one is harmless."]}, "run_times": ["r²SCAN relaxation in VASP, 2 runs (73 to 193 atoms): 525 to 547 s each on 32 vCPUs (Intel Xeon).", "r²SCAN relaxation in VASP (73 atoms): 87 s on 16 vCPUs (AMD EPYC).", "r²SCAN force constants in VASP (73 atoms): 1,374 s on 16 vCPUs (AMD EPYC).", "the change in the force constants, and the supercell's stability, 4 runs: 1 to 2 s each on 4 vCPUs (AMD EPYC, Intel Xeon).", "r²SCAN force constants in VASP, 3 runs (193 atoms): 1,377 to 2,722 s each on 32 vCPUs (AMD EPYC).", "the T-matrix, and the Boltzmann equation in phono3py, 3 runs: 177 to 223 s each on 16 vCPUs (AMD EPYC, Intel Xeon).", "the scattering's phase shifts, for any resonances, 3 runs: 60 to 92 s each on 16 vCPUs (AMD EPYC).", "HSE06 relaxation in VASP (73 atoms): 405 s on 16 vCPUs (AMD EPYC).", "HSE06 force constants in VASP (73 atoms): 2,548 s on 16 vCPUs (Intel Xeon).", "PBEsol relaxation in VASP (73 atoms): 110 s on 16 vCPUs (AMD EPYC).", "PBEsol force constants in VASP (73 atoms): 776 s on 16 vCPUs (AMD EPYC)."]}